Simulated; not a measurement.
{"formula": "FeInCrF6", "space_group": "C2", "property": "lattice thermal conductivity", "of": {"temperature_K": 300}, "method": {"name": "harmonic phonons by finite displacements in r²SCAN+U", "program": "Our DFT code for the forces and phonopy 4.13 for the interpolation, with our own scripts for the force constants and sums", "known_error": "In our tests of r²SCAN, 11 of 136 crystals with a measured structure had an imaginary mode, and in 7 crystals whose lowest mode was at 20i to 73i cm⁻¹, VASP's lay within 9 cm⁻¹ of it."}, "notes": ["Wavevectors q are in the reciprocal axes of the conventional cell. After ≡ comes the shortest equivalent one.", "The remaining notes are on the crystal's structure and ground state.", "The crystal's structure is within 0.1 Å of space group P312.", "In our tests on five chlorides and bromides, the gap in r²SCAN with a U was up to 1.5 eV too narrow. We have tested no fluoride, whose gap may be several eV too narrow.", "r²SCAN+U can choose the wrong magnetic order, or give one to a crystal that really has none.", "With a U, an order of the d orbitals can distort a crystal far more than it really does."], "caution": "Some of these results are doubtful; see the notes after them.", "values": {"conductivity_W_per_m_K": null}, "structure": {"cell": {"a": 5.353, "b": 9.336, "c": 5.893, "beta": 90.18}, "sites": [["Fe", "2a", 0, 0, 0], ["In", "2b", 0, 0.6639, 0.5], ["Cr", "2a", 0, 0.3327, 0], ["F", "4c", 0.1257, 0.1765, 0.8201], ["F", "4c", 0.1631, 0.4732, 0.8163], ["F", "4c", 0.1975, 0.8448, 0.8243]], "relaxed_in": "r²SCAN+U (U = 2.5 eV on Fe and 1 eV on Cr)", "starting_structure": "a calculated one from the Alexandria database"}, "ground_state": {"method": "r²SCAN+U", "program": "our DFT code", "energy_above_hull_meV_per_atom": 43, "magnetic_order": "ferromagnetic", "kind_of_order_is_decided_in_this_method": false}, "notes_on_the_results": {"notes": ["No conductivity was calculated, since the Boltzmann equation needs every phonon to be real.", "There are imaginary modes at 5 of the 6 wavevectors that were calculated. The lowest calculated mode is 90i cm⁻¹ at the zone-boundary point q = (1, 0, 0) ≡ (0, 1, 0). It has 72% of its kinetic energy on F and 16% on In. F moves furthest. So the crystal would distort at 0 K, unless zero-point motion prevents it. Heat can make such a structure stable, which harmonic phonons can't show.", "Its d or f orbitals are ordered, and how its modes split depends on which of their states the search found.", "The remaining notes are on the crystal's structure and ground state.", "The crystal's relaxation began in space group P312 with 9 atoms in the primitive cell, and didn't keep that symmetry.", "The magnetic order is undecided, since the lowest states are too close to rank with confidence.", "The gap depends on the order: in r²SCAN+U and on the same k-points, another state, with opposed spins and no net moment, has a gap that is 0.15 eV wider."]}, "run_times": {"this_property": ["Our DFT code, r²SCAN+U single point (9 atoms, 192 k-points, spin-polarised): 45 s on 4 vCPUs (AMD EPYC).", "Our DFT code, r²SCAN+U single point, 127 runs (spin-polarised): from 20 s (9 atoms, 192 k-points) to 69 s (18 atoms, 96 k-points) on 16 vCPUs (AMD EPYC), summing to 94 min.", "Our DFT code, PBEsol+U single point, 4 runs (9 atoms, spin-polarised): from 8 s (36 k-points, light settings) to 19 s (60 k-points) on 4 vCPUs (AMD EPYC), summing to 49 s.", "Our DFT code, PBEsol+U search for the lowest filling of the orbitals, 2 runs (9 atoms, 3×3×3 k-mesh, spin-polarised, light settings): 9 to 72 s each on 4 vCPUs (AMD EPYC).", "Our DFT code, PBEsol+U relaxation (9 atoms, 60 k-points, spin-polarised, 7 steps): 35 s on 4 vCPUs (AMD EPYC).", "Our DFT code, PBEsol+U relaxation (9 atoms, 300 k-points, spin-polarised, 2 steps): 12 s on 16 vCPUs (AMD EPYC).", "Our DFT code, PBEsol+U single point with band energies (9 atoms, 300 k-points, bands at 117 k-points, spin-polarised): 20 s on 16 vCPUs (AMD EPYC).", "Our DFT code, PBEsol+U single point with band energies, 2 runs (9 atoms, 300 k-points, spin-polarised): 39 s (bands at 19 k-points) and 46 s (bands at 34 k-points) on 4 vCPUs (AMD EPYC).", "Our DFT code, PBEsol+U DFPT permittivity and Born charges with their ground state (9 atoms, 90 k-points, 144-point k-mesh for the field's response in a reduced basis, 288-point k-mesh for the sum of the electric susceptibility, spin-polarised): 2.5 min on 16 vCPUs (AMD EPYC).", "phonopy, phonon spectrum and thermal properties from given force constants (9 atoms): 4 s on 4 vCPUs (AMD EPYC).", "phonopy, phonon density of states from given force constants (9 atoms): 3 s on 4 vCPUs (AMD EPYC).", "Together these used 26 vCPU-hours."]}}